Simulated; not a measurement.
{"formula": "Y5InGe2", "space_group": "I4/mcm", "property": "barrier to an atom's migration", "of": {"atom": "Y", "mechanism": "vacancy", "path": "the easiest"}, "method": {"name": "r²SCAN in a supercell, on paths from nudged elastic bands in the learned potential PET-OMat", "program": "The DFT code, with UPET 0.3.1 and ASE 3.30 for the paths", "known_error": "For vacancies in eight pure metals in our tests, plain r²SCAN missed measured barriers by 0.12 eV on average."}, "notes": ["The barrier is the least energy, above the lowest form of one isolated vacancy, at which the hops that were found join into an endless path. The energy to make the vacancy, its binding to other defects, and zero-point motion are left out.", "The supercell has 64 atoms and repeats every 11.1 Å, with the crystal's lattice held. The vacancy is neutral, since the crystal is a metal.", "The potential's own figures and the size corrections come from structures that the learned potential PET-OMat relaxed and DFT didn't. The potential was trained on PBE.", "Each energy has its own size correction, for the strain between the defect and its periodic copies, which the potential finds in a cell of 256 atoms.", "The limiting hop is that of DFT's path, and needn't be the one that sets the potential's own barrier.", "PET-OMat takes no spins as input, and learned mostly from parallel ones.", "An element's sites are numbered in the order in which the structure lists them.", "The search follows a limited number of forms and hops, and can miss a lower path.", "Fixed settings of the search for hops, unless a run says otherwise: BFGS relaxes the defect's forms to 0.015 eV/Å or for 150 steps, whichever comes first. Each hop is first relaxed halfway along, in up to 5 of the roomiest ways past the atoms in between. Only hops that may bear on a barrier, and a few more, get a band, by one of those ways. Another way gets one only if its middle lies below that band's top, so a lower way can be missed. A band starts with 5 to 9 images between its ends, and has springs of 1 eV/Å² and the improved tangent. FIRE moves it to 0.3 eV/Å or for 25 steps, and then, with its top image climbing and looser limits for the others, to 0.04 eV/Å or for 80 steps. A band that passes a resting place is split there. A top image that hasn't settled is then moved on its own, by BFGS. A hop is given up if its ends relax to other places, if over 0.12 eV/Å is left on its top image, or if an atom jumps over 2.2 Å between images. In a larger cell BFGS relaxes each form and saddle to 0.01 eV/Å or for 110 steps, with a saddle kept from moving along its unstable mode, or along its band if none is found. It counts as lost there if its fastest atom's distance to one of its 4 nearest neighbours changes by over 0.3 Å. Any band still running 120 minutes into the search is stopped, and so is any relaxation at 180 minutes.", "Fixed settings of the denser bands in PET-OMat: up to 12 hops that still have no saddle, and may decide the easiest path or the barrier that was asked for, get such bands from two starts, and keep the lower. Those have 7 to 35 images between their ends, whatever number the run has set, and springs of 5 eV/Å². FIRE moves them whole for up to 250 steps, and only then do their top images climb, by BFGS. They are given up 220 minutes into the search, and in this potential the search's other two limits on time are 180 minutes longer than usual.", "Fixed settings of DFT's correction of a hop: it takes up to 10 quasi-Newton steps, which start from the potential's force constants and move no atom over 0.2 Å. They end once the next is predicted to change the energy by under 0.02 eV, or 0.06 after the last that is allowed, and that change is added. A saddle whose first forces reach 0.15 eV/Å (rms) is also tested by a step off it, if any step is left."], "caution": "The crystal's structure or ground state is in some doubt; see the notes after the results.", "structure": {"cell": {"a": 7.865, "c": 13.796}, "sites": [["Y", "4c", 0, 0, 0], ["Y", "16l", 0.1587, 0.6587, 0.1398], ["In", "4a", 0, 0, 0.25], ["Ge", "8h", 0.3537, 0.8537, 0]], "relaxed_in": "r²SCAN", "starting_structure": "a calculated one from the Alexandria database"}, "values": {"barrier_eV": 0.85, "path_crosses_the_crystal": "along ⟨110⟩, or along a like direction in a separate row", "hops_calculated_in_DFT": [{"between": "Y2 and Y2", "length_Å": 3.53, "direction": "along ⟨110⟩", "saddle_above_the_lowest_form_eV": 0.78}, {"between": "Y2 and Y2", "length_Å": 3.66, "saddle_above_the_lowest_form_eV": 0.85}], "neighbours_of_the_moving_atom": {"at_the_limiting_saddle": "2 In at 3.04 Å and 2 Ge at 3.35 to 3.38 Å", "nearest_other_atom_there": "Y at 3.68 Å", "nearest_In_there_had_they_not_moved": "2.78 Å", "nearest_In_when_it_is_on_its_lattice_site": "2 at 3.33 Å"}, "size_correction_in_the_barrier_eV": -0.14, "by_the_learned_potential_alone": {"barrier_eV": 0.78, "energies_along_the_limiting_hop_without_size_correction_eV": [0.29, 0.5, 0.73, 0.8, 0.76, 0.54, 0.3], "limiting_hop_bows_by_Å": 0.0}}, "ground_state": {"method": "r²SCAN", "program": "dft", "energy_above_hull_meV_per_atom": 9, "magnetic_order": "ferromagnetic", "kind_of_order_is_decided_in_this_method": false}, "notes_on_the_results": {"notes": ["As the potential relaxes it, without DFT, the vacancy is lowest at Y1. It is 0.29 eV higher at Y2.", "The search found no way from Y1 onto the endless path that is as low as the path itself, whose forms lie about 0.3 eV or more above that one. That difference is part of the barrier, which therefore suits vacancies that have had time to settle among their forms. One that is already on the path moves more easily. Only hops between Y's own sites were tried, though in an alloy a path through another element's may be lower.", "The supercell's net moment is 6.7 μB with the vacancy at rest, and 6.0 at the saddle. Each was started from one pattern of spins, and other states of the spins or orbitals, which weren't searched, could shift the barrier.", "On the potential's vacancy and saddle, r²SCAN found forces of 0.07 eV/Å (rms). Relaxing them in r²SCAN moved atoms by up to 0.05 Å. That took 1 step for the vacancy and 1 step for the saddle.", "Of 7 candidate hops, the potential has a finished band for 3. The search dropped 1 of the 7 beforehand, for lying over about 5 eV halfway or for sliding to another resting place. With no correction for the cell's size, it has the limiting hop's top at 0.80 eV. The lowest hop that this calculation left to the potential is one from Y1 to Y2, of 3.53 Å, with its top at 1.21 eV. Those with no finished band include one from Y2 to Y2, of 3.94 Å in the bc plane, whose roughly relaxed middle lies at 1.84 eV.", "Joining hops into one network in all three directions takes 1.31 eV, by a calculation that rests partly on structures which only the potential relaxed.", "In the supercell the potential has 0.85 eV for the saddle that limits its own easiest path, and on the same structures, with no atom moved, a second potential, MACE-MPA-0, has 0.94 eV.", "The remaining notes are on the crystal's structure and ground state.", "The magnetic order is undecided, since a rougher run with opposed spins, which are slight within the atomic spheres, ended near or below parallel spins and wasn't followed up. DFT often gives a metal weak moments that the real one lacks, so this one's may not be real."]}, "run_times": {"this_property": ["The learned potential PET-OMat, relaxations and nudged elastic bands for a vacancy's hops, then single points of the smaller cell in MACE-MPA-0 (63 atoms, at least 3 paths, minima and saddles relaxed again with 255 atoms): 57 s on 16 vCPUs (AMD EPYC).", "The learned potential PET-OMat, finite-difference Hessian to precondition DFT's steps, 3 runs (63 atoms): 40 to 42 s each on 4 vCPUs (Intel Xeon), summing to 2.0 min.", "r²SCAN single point, 6 runs (63 atoms, 36 k-points, spin-polarised): 3.7 to 17 min each on 16 vCPUs, summing to 56 min.", "Together these used 15 vCPU-hours."]}}